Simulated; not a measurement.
{"material": "AlN with Mg on 8.33% of the cation sites and Ti on 8.33% of the cation sites, as a (0001) film at +1% biaxial strain", "wanted": "its permittivity, stiffness and piezoelectric constants", "series": ["AlN with 4 Mg on cation sites and 4 Ti on cation sites, in a cell of 48 formula units, as a film: the strain changes", "AlN with 4 X on cation sites and 4 Ti on cation sites, in a cell of 48 formula units, as a film at +1% strain: the element X changes", "AlN with 4 Mg on cation sites and 4 X on cation sites, in a cell of 48 formula units, as a film at +1% strain: the element X changes", "AlN with n Mg on cation sites and n Ti on cation sites, in a cell of 48 formula units, as a film at +1% strain: the number n changes"], "method": "Plane-wave PAW DFT in our DFT code, at 0 K, in a neutral periodic cell of 48 formula units, Al40Mg4Ti4N48, with a smooth cutoff centred at 570 eV (510 in HSE06). Structures were searched with the learned potential PET-MAD, and relaxed on the forces of r²SCAN+rVV10. The cations are in one fixed quasi-random arrangement. The film is a bulk cell with no surfaces, whose plane is held at this strain from the same composition's stress-free wurtzite phase (positive is tensile). Its height is free. Values in r²SCAN, PBEsol and LDA are each relaxed again in that functional, on its own lattice. Gaps are between the last filled and the first empty level on four k-points that include Γ, after a search for lower electronic states, and HSE06's are on the r²SCAN+rVV10 structures. Optical permittivities and Born charges are by perturbation theory, on k-points that our DFT code refines. The ions' harmonic response, the stiffness and the Berry phases are by finite differences on the k-point (¼, ¼, ¼).", "definitions": "Permittivities are relative and at fixed strain, stiffnesses are at fixed field, and piezoelectric constants are the proper ones. All are those of one domain, with no part from moving walls, hopping defects or a change of phase. Axis 3 is c, from a cation to the anion that it bonds along c, and the tensors are averaged about it. d33f = e33/C33 and e31f = e31 − e33·C13/C33 are a clamped film's, kt² = e33²/(e33² + ε₀·ε33·C33), and the sound speed is the longitudinal one at open circuit. Stiffnesses are the slopes of the stress in the strained state, and C13 is that of σ3. The effective polar frequency is that at which one vibration with all the Born charges' strength would give the ions' part of the permittivity. The shifts are means along axis 3, for a field or a strain along it, and linearity is tested only there. Coordinations are Hoppe's effective ones.", "known_errors": ["Mean errors of r²SCAN+rVV10 against measurements at room temperature, with marks that were set beforehand: undoped wurtzites' stiffness, 5% on 15 values (mark 10%); undoped wurtzites' piezoelectric constants, 17% on 6 values (mark 20%); undoped wurtzites' static permittivity, 8% on 5 values (mark 15%); AlScN's stiffness, 5% on 14 values (mark 10%) and 8% on 6 changes with doping (mark 50%); AlScN's piezoelectric constants e, 10% on 11 values (mark 20%) and 22% on 2 changes with doping (mark 50%); AlScN's piezoelectric constants d, 13% on 7 values (mark 30%); d33 in wurtzite alloys other than AlScN, 57% on 4 values (mark 30%), which misses; their gain in d33, 37% on 6 changes with doping (mark 50%); AlN alloys' coupling, 36% on 7 values (mark 30%) and 65% on 2 changes with doping (mark 50%), which misses; AlN alloys' sound speed, 6% on 5 values (mark 7%) and 20% on 3 changes with doping (mark 50%); AlN alloys' static permittivity, 19% on 8 values (mark 20%); wurtzites' optical permittivity, 12% on 11 values (mark 10%) and 37% on 5 changes with doping (mark 50%), which misses.", "For AlN and its alloys alone, the sizes were off by these amounts: static permittivity −35 to +15% (9 values); constants e −13 to +24% (14 values); constants d −22 to +28% (9 values); coupling −4 to +94% (7 values); stiffness −16 to +14% (19 values); optical permittivity −6 to −3% (3 values).", "Most alloys' measured values are films' or resonators', and laboratories differ by up to about half, so that error may not all be the method's. Strained films, GaN's piezoelectric constants and hosts other than AlN, GaN and ZnO weren't checked against measurements.", "Against denser k-meshes, in three alloys, the semilocal permittivities, stiffnesses and e33 moved by 0.2% at most, and the shears' e by under 2%.", "In 8 polar cells VASP, along our DFT code's patterns of shifts, differed on average by 12.6% in the ions' part of ε33, 1.2% in e33 and 0.3% in C33.", "In 12 nitride alloys, the standard deviation between two or three quasi-random arrangements was 0 to 8% in e33, 1 to 12% in d33f and 0 to 5% in ε33."], "phases": {"wurtzite": {"static_permittivity_33": {"r²SCAN+rVV10": 11.29, "r²SCAN": 11.3, "PBEsol": 12.21, "LDA": 11.95}, "static_permittivity_11": {"r²SCAN+rVV10": 8.72, "r²SCAN": 8.76, "PBEsol": 9.31, "LDA": 9.09}, "optical_permittivity_33": {"r²SCAN+rVV10": 4.92, "r²SCAN": 4.9, "PBEsol": 5.41, "LDA": 5.31}, "optical_permittivity_11": {"r²SCAN+rVV10": 4.61, "r²SCAN": 4.59, "PBEsol": 5.02, "LDA": 4.94}, "e33_C_per_m2": {"r²SCAN+rVV10": 2.08, "r²SCAN": 2.02, "PBEsol": 2.2, "LDA": 2.3}, "e31_C_per_m2": {"r²SCAN+rVV10": -0.55, "r²SCAN": -0.52, "PBEsol": -0.59, "LDA": -0.62}, "e15_C_per_m2": {"r²SCAN+rVV10": -0.2, "r²SCAN": -0.18, "PBEsol": -0.23, "LDA": -0.24}, "d33f_pm_per_V": {"r²SCAN+rVV10": 7.38, "r²SCAN": 7.12, "PBEsol": 8.63, "LDA": 8.68}, "e31f_C_per_m2": {"r²SCAN+rVV10": -1.39, "r²SCAN": -1.31, "PBEsol": -1.57, "LDA": -1.67}, "thickness_coupling_kt2_percent": {"r²SCAN+rVV10": 13.3, "r²SCAN": 12.6, "PBEsol": 15.0, "LDA": 15.9}, "C33_GPa": {"r²SCAN+rVV10": 282, "r²SCAN": 284, "PBEsol": 255, "LDA": 265}, "C11_GPa": {"r²SCAN+rVV10": 352, "r²SCAN": 351, "PBEsol": 328, "LDA": 344}, "C12_GPa": {"r²SCAN+rVV10": 130, "r²SCAN": 127, "PBEsol": 127, "LDA": 135}, "C13_GPa": {"r²SCAN+rVV10": 114, "r²SCAN": 112, "PBEsol": 113, "LDA": 120}, "C44_GPa": {"r²SCAN+rVV10": 117, "r²SCAN": 117, "PBEsol": 107, "LDA": 111}, "sound_speed_along_c_km_per_s": {"r²SCAN+rVV10": 9.99, "r²SCAN": 9.99, "PBEsol": 9.62, "LDA": 9.73}, "gap_eV": {"r²SCAN+rVV10": 2.22, "r²SCAN": 2.23, "PBEsol": 1.92, "LDA": 1.91, "HSE06": 3.15}, "lattice_constants_A": {"r²SCAN+rVV10": [3.178, 4.941], "r²SCAN": [3.182, 4.95], "PBEsol": [3.187, 4.942], "LDA": [3.162, 4.899]}, "what_explains_them_in_r²SCAN+rVV10": {"c_over_a": 1.554, "mean_u": 0.3884, "least_and_most_buckling_of_a_column_A": [0.41, 0.61], "volume_per_cation_site_A3": 21.61, "density_g_per_cm3": 3.266, "by_element": {"Al": {"coordination": 4.0, "bond_A": 1.899, "bader_charge_e": 2.5, "born_charge_11_33_e": [2.58, 2.75], "shift_against_N_pm_per_MV_per_cm": 0.25, "shift_against_N_pm_per_percent_of_strain": 1.07}, "Mg": {"coordination": 4.0, "bond_A": 2.055, "bader_charge_e": 1.7, "born_charge_11_33_e": [1.82, 2.13], "shift_against_N_pm_per_MV_per_cm": 0.28, "shift_against_N_pm_per_percent_of_strain": 1.48}, "Ti": {"coordination": 3.9, "bond_A": 1.931, "bader_charge_e": 2.05, "born_charge_11_33_e": [3.4, 3.9], "shift_against_N_pm_per_MV_per_cm": 0.37, "shift_against_N_pm_per_percent_of_strain": 2.02}, "N": {"coordination": 3.9, "bond_A": 1.91, "bader_charge_e": -2.39, "born_charge_11_33_e": [-2.59, -2.8]}}, "mean_stress_in_the_plane_GPa": 4.1, "effective_polar_frequency_11_33_per_cm": [636, 552], "ions'_part_of_the_permittivity_33": {"linear": 6.37, "between fields of ±1 MV/cm": 6.36}, "with_the_ions_clamped": {"e33_C_per_m2": -0.42, "C33_GPa": 416}, "ions'_part_of_e33_C_per_m2": {"linear": 2.51, "between strains of ±0.5%": 2.51}}}}, "changes": {"from": "AlN with Mg on 8.33% of the cation sites and Ti on 8.33% of the cation sites, as a (0001) film at 0% biaxial strain", "the wurtzite phase's static permittivity along c": {"r²SCAN+rVV10": 0.37, "r²SCAN": 0.36, "PBEsol": 0.44, "LDA": 0.44, "methods_agree_on_the_sign": "yes"}, "the wurtzite phase's e33, in C/m²": {"r²SCAN+rVV10": 0.25, "r²SCAN": 0.25, "PBEsol": 0.27, "LDA": 0.28, "methods_agree_on_the_sign": "yes"}, "the wurtzite phase's d33 with its plane clamped, in pm/V": {"r²SCAN+rVV10": 1.5, "r²SCAN": 1.44, "PBEsol": 1.84, "LDA": 1.85, "methods_agree_on_the_sign": "yes"}, "the wurtzite phase's thickness coupling kt², in %": {"r²SCAN+rVV10": 3.3, "r²SCAN": 3.2, "PBEsol": 3.8, "LDA": 4.0, "methods_agree_on_the_sign": "yes"}, "the wurtzite phase's C33, in GPa": {"r²SCAN+rVV10": -30, "r²SCAN": -28, "PBEsol": -30, "LDA": -31, "methods_agree_on_the_sign": "yes"}}, "r²SCAN+rVV10_structure_of_the_wurtzite_phase": {"cell_A": [[9.535, 0.0, 0.0], [0.0, 11.011, 0.0], [0.0, 0.0, 9.881]], "fractional_positions": {"Al": "0.9997 0.9991 0.9993; 0.1668 0.2478 0.9983; 0.0026 0.1638 0.2512; 0.1637 0.4101 0.2509; 0.9997 0.9990 0.5023; 0.1662 0.2465 0.5029; 0.9992 0.1662 0.7506; 0.1638 0.4129 0.7495; 0.0028 0.5006 0.9957; 0.1642 0.7524 0.9972; 0.0004 0.6680 0.2541; 0.1643 0.9216 0.2521; 0.9985 0.5011 0.5052; 0.1599 0.7557 0.5042; 0.9998 0.6682 0.7502; 0.1653 0.9187 0.7522; 0.3332 0.9987 0.9977; 0.5009 0.2508 0.9995; 0.3327 0.1673 0.2502; 0.4995 0.4088 0.2498; 0.4996 0.2449 0.5032; 0.3346 0.1623 0.7517; 0.3325 0.4969 0.0026; 0.4991 0.7518 0.9944; 0.5028 0.9255 0.2541; 0.5039 0.7562 0.5037; 0.4989 0.9175 0.7516; 0.8325 0.2493 0.9952; 0.6647 0.1627 0.2525; 0.6681 0.9988 0.5029; 0.8335 0.2458 0.5027; 0.6654 0.1665 0.7510; 0.8343 0.4172 0.7521; 0.6642 0.4993 0.9934; 0.8372 0.7517 0.9957; 0.8334 0.9226 0.2534; 0.6697 0.4998 0.5051; 0.8367 0.7530 0.5037; 0.6703 0.6691 0.7503; 0.8359 0.9172 0.7516", "Mg": "0.3322 0.0011 0.4995; 0.5013 0.4129 0.7477; 0.3324 0.6697 0.7520; 0.6674 0.0006 0.9948", "Ti": "0.3304 0.6687 0.2367; 0.3309 0.4980 0.4943; 0.8356 0.4141 0.2449; 0.6693 0.6696 0.2459", "N": "0.9989 0.0016 0.1924; 0.1642 0.2491 0.1911; 0.9992 0.1662 0.4430; 0.1574 0.4144 0.4418; 0.9994 0.0029 0.6937; 0.1653 0.2481 0.6950; 0.9993 0.1670 0.9437; 0.1672 0.4158 0.9439; 0.0039 0.5018 0.1923; 0.1606 0.7527 0.1937; 0.9982 0.6639 0.4439; 0.1535 0.9124 0.4385; 0.9999 0.4994 0.6958; 0.1546 0.7564 0.6925; 0.0011 0.6647 0.9445; 0.1649 0.9168 0.9471; 0.3326 0.0005 0.1949; 0.5016 0.2472 0.1940; 0.3317 0.1807 0.4377; 0.5076 0.4157 0.4434; 0.3310 0.9981 0.7060; 0.4991 0.2367 0.6900; 0.3333 0.1676 0.9465; 0.4974 0.4188 0.9577; 0.3309 0.4939 0.2032; 0.5023 0.7553 0.1936; 0.3326 0.6727 0.4372; 0.5116 0.9129 0.4411; 0.3200 0.4946 0.6780; 0.5125 0.7534 0.6910; 0.3314 0.6639 0.9689; 0.4894 0.9102 0.9420; 0.6691 0.0009 0.2028; 0.8344 0.2477 0.1933; 0.6687 0.1668 0.4443; 0.8346 0.4154 0.4396; 0.6698 0.0000 0.6968; 0.8344 0.2522 0.6935; 0.6670 0.1801 0.9400; 0.8351 0.4186 0.9485; 0.6640 0.4985 0.1932; 0.8378 0.7521 0.1937; 0.6698 0.6654 0.4390; 0.8348 0.9161 0.4455; 0.6798 0.5064 0.6921; 0.8350 0.7503 0.6938; 0.6681 0.6668 0.9484; 0.8461 0.9104 0.9403"}}, "run_times": ["one phase's search with PET-MAD, and its r²SCAN+rVV10 relaxations in our DFT code, 2 runs (96 atoms): 142 to 218 s each on 4 vCPUs (AMD EPYC).", "one phase's r²SCAN+rVV10 relaxations in our DFT code as a clamped film, with starts and steps from PET-MAD (96 atoms): 185 s on 8 vCPUs (Intel Xeon).", "r²SCAN+rVV10 relaxations and responses to fields and strains, for 1 phase, in our DFT code (96 atoms): 950 s on 16 vCPUs (Intel Xeon).", "the phases relaxed again in r²SCAN, in our DFT code, with steps from PET-MAD (96 atoms): 83 s on 8 vCPUs (Intel Xeon).", "r²SCAN relaxations and responses to fields and strains, for 1 phase, in our DFT code (96 atoms): 601 s on 16 vCPUs (Intel Xeon).", "the phases relaxed again in PBEsol, in our DFT code, with steps from PET-MAD (96 atoms): 53 s on 8 vCPUs (Intel Xeon).", "PBEsol relaxations and responses to fields and strains, for 1 phase, in our DFT code (96 atoms): 509 s on 16 vCPUs (Intel Xeon).", "the phases relaxed again in LDA, in our DFT code, with steps from PET-MAD (96 atoms): 52 s on 8 vCPUs (Intel Xeon).", "LDA relaxations and responses to fields and strains, for 1 phase, in our DFT code (96 atoms): 240 s on 16 vCPUs (Intel Xeon).", "HSE06 single points in our DFT code, with a search for lower electronic states (96 atoms): 145 s on 16 vCPUs (AMD EPYC)."]}